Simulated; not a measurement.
{"formula": "LaNiSb", "space_group": "I4_1md", "property": "plasma frequency and Fermi velocity", "method": {"name": "r²SCAN", "program": "The DFT code and BoltzTraP2 26.3.1", "known_error": "In our tests on 28 metals, its plasma frequencies missed the measured ones by 13% in the median and were mostly too high, most of all in the magnets Fe and FeSn, at 1.7 and 2.6 times the measured."}, "notes": ["BoltzTraP2 interpolated the bands from 335 irreducible k-points. The sums over the Fermi surface are at 300 K, without spin–orbit coupling. The plasma frequency is Drude's, unscreened. All electrons are taken to have one mean free path λ, which isn't calculated. Correlations that make electrons heavier are left out."], "caution": "The crystal's structure or ground state is in some doubt; see the notes after the results.", "structure": {"cell": {"a": 4.339, "c": 15.223}, "sites": [["La", "4a", 0, 0, 0], ["Ni", "4a", 0, 0, 0.4164], ["Sb", "4a", 0, 0, 0.5832]], "relaxed_in": "r²SCAN", "starting_structure": "a calculated one from the Alexandria database"}, "values": {"plasma_frequency_eV": 1.94, "rms_fermi_velocity_1e5_m_per_s": 2.52, "resistivity_times_mean_free_path_1e-16_ohm_m2": 35.7, "lowest_plasma_frequency_eV": 1.32, "highest_plasma_frequency_eV": 2.18, "resistivity_times_mean_free_path_along_best_axis_1e-16_ohm_m2": 27.9, "resistivity_times_mean_free_path_along_worst_axis_1e-16_ohm_m2": 81.4}, "ground_state": {"method": "r²SCAN", "program": "dft", "energy_above_hull_meV_per_atom": 70, "magnetic_order": "none"}, "notes_on_the_results": {"notes": ["The plasma frequency is 2.18 eV in the ab plane and 1.32 along c, with a root mean square of 1.94. On their own k-mesh, these sums have 0.54 states per eV and atom at the Fermi level.", "The resistivity times λ is 27.9 × 10⁻¹⁶ Ω m² in the ab plane and 81.4 along c, with a harmonic mean of 35.7.", "The remaining notes are on the crystal's structure and ground state.", "Another structure of this formula, one from the Materials Project in space group P6_3/mmc, lies 15 meV per atom below the crystal."]}, "run_times": {"this_property": ["r²SCAN single point with band energies, 2 runs (6 atoms, 400 k-points): 15 s (bands at 60 k-points) and 37 s (bands at 161 k-points) on 4 vCPUs (Intel Xeon).", "r²SCAN single point with band energies, 3 runs (6 atoms, 400 k-points): from 14 s to 21 s (both of those: bands at 320 k-points) on 16 vCPUs (Intel Xeon), summing to 51 s.", "BoltzTraP2, band interpolation and Boltzmann transport, 3 runs (6 atoms, 5 bands): from 5 s (60 irreducible k-points) to 6 s (335 irreducible k-points) on 4 vCPUs (Intel Xeon), summing to 16 s.", "Together these used 18 vCPU-minutes."]}}